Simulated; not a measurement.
{"series": "Ions by the loss of X from Zn(iPr-amd)X, in the gas", "what_changes": "the ligand X", "about": "These values are gathered from the members' own records, and the series may have further members that aren't given here. A pair of members is compared in the methods that have both. The methods disagree on it if two put it in opposite orders, each by more than any stated margin, and it's otherwise too close to tell if one is within that margin. Signs are counted likewise. A percentage is null where the mean size is within the margin. Agreement between methods doesn't show that they're right.", "quantities": [{"quantity": "the threshold at 0 K of dissociative attachment, with the electron on what is lost, in eV", "methods_and_checks": ["A threshold is the least energy that an electron has to bring for the parts at rest, with no barrier or resonance calculated, and a negative one means that the step gives out energy. Single points in PySCF, in a triple-zeta basis with diffuse functions (quadruple zeta for CCSD(T)), on ωB97X-D3(BJ) structures, with a shared spin–orbit shift and, unless the value is vertical, zero-point energy. A member may never have been made. Each ion has the lowest form that any start reached. Other isomers weren't searched for, and may lie lower. Thresholds of attachment aren't checked against measurements."], "members": [{"member": "e⁻ + ZnCl(iPr-amd) → Zn(iPr-amd) + Cl⁻ (X = Cl)", "ωB97M-V": 1.15, "PBE0-D3(BJ)": 1.14, "r²SCAN-D4": 1.09, "B2GP-PLYP-D3(BJ)": 1.15}, {"member": "e⁻ + Zn(OH)(iPr-amd) → Zn(iPr-amd) + OH⁻ (X = OH, hydroxo)", "ωB97M-V": 2.58, "PBE0-D3(BJ)": 2.56, "r²SCAN-D4": 2.53, "B2GP-PLYP-D3(BJ)": 2.54}], "agreement": {"margin": 0.05, "all methods": {"on_each_member's_sign": {"agree": 2, "disagree": 0}, "on_each_pair's_order": {"agree": 1, "disagree": 0}}, "PBE0-D3(BJ) against ωB97M-V": {"on_each_member's_sign": {"agree": 2, "disagree": 0}, "on_each_pair's_order": {"agree": 1, "disagree": 0}, "mean_difference": -0.015, "mean_absolute_difference_as_percent_of_the_mean_size": 0.8, "mean_absolute_difference_in_changes_between_members_as_percent_of_their_mean_size": 0.7}, "r²SCAN-D4 against ωB97M-V": {"on_each_member's_sign": {"agree": 2, "disagree": 0}, "on_each_pair's_order": {"agree": 1, "disagree": 0}, "mean_difference": -0.055, "mean_absolute_difference_as_percent_of_the_mean_size": 2.9, "mean_absolute_difference_in_changes_between_members_as_percent_of_their_mean_size": 0.7}, "B2GP-PLYP-D3(BJ) against ωB97M-V": {"on_each_member's_sign": {"agree": 2, "disagree": 0}, "on_each_pair's_order": {"agree": 1, "disagree": 0}, "mean_difference": -0.02, "mean_absolute_difference_as_percent_of_the_mean_size": 1.1, "mean_absolute_difference_in_changes_between_members_as_percent_of_their_mean_size": 2.8}}}, {"quantity": "the threshold at 0 K of dissociative ionisation, in eV", "methods_and_checks": ["A threshold is the least energy that an electron has to bring for the parts at rest, with no barrier or resonance calculated, and a negative one means that the step gives out energy. Single points in PySCF, in a triple-zeta basis with diffuse functions (quadruple zeta for CCSD(T)), on ωB97X-D3(BJ) structures, with a shared spin–orbit shift and, unless the value is vertical, zero-point energy. A member may never have been made. Each ion has the lowest form that any start reached. Other isomers weren't searched for, and may lie lower. The check that follows covers only the members that are marked as within it. On 16 measured thresholds of dissociative ionisation (of halomethanes, three hydrides and three carbonyls), ωB97M-V is off by a mean of 0.25 eV (2.1%), which passes the limit of 3% that was set beforehand, as do its trends."], "members": [{"member": "e⁻ + ZnCl(iPr-amd) → Zn(iPr-amd)⁺ + Cl + 2 e⁻ (X = Cl)", "ωB97M-V": 11.09, "PBE0-D3(BJ)": 11.02, "r²SCAN-D4": 11.11, "B2GP-PLYP-D3(BJ)": 10.98}, {"member": "e⁻ + Zn(OH)(iPr-amd) → Zn(iPr-amd)⁺ + OH + 2 e⁻ (X = OH, hydroxo)", "ωB97M-V": 10.64, "PBE0-D3(BJ)": 10.5, "r²SCAN-D4": 10.6, "B2GP-PLYP-D3(BJ)": 10.59}], "agreement": {"margin": 0.05, "all methods": {"on_each_member's_sign": {"agree": 2, "disagree": 0}, "on_each_pair's_order": {"agree": 1, "disagree": 0}}, "PBE0-D3(BJ) against ωB97M-V": {"on_each_member's_sign": {"agree": 2, "disagree": 0}, "on_each_pair's_order": {"agree": 1, "disagree": 0}, "mean_difference": -0.105, "mean_absolute_difference_as_percent_of_the_mean_size": 1.0, "mean_absolute_difference_in_changes_between_members_as_percent_of_their_mean_size": 15.6}, "r²SCAN-D4 against ωB97M-V": {"on_each_member's_sign": {"agree": 2, "disagree": 0}, "on_each_pair's_order": {"agree": 1, "disagree": 0}, "mean_difference": -0.01, "mean_absolute_difference_as_percent_of_the_mean_size": 0.3, "mean_absolute_difference_in_changes_between_members_as_percent_of_their_mean_size": 13.3}, "B2GP-PLYP-D3(BJ) against ωB97M-V": {"on_each_member's_sign": {"agree": 2, "disagree": 0}, "on_each_pair's_order": {"agree": 1, "disagree": 0}, "mean_difference": -0.08, "mean_absolute_difference_as_percent_of_the_mean_size": 0.7, "mean_absolute_difference_in_changes_between_members_as_percent_of_their_mean_size": 13.3}}}, {"quantity": "the threshold at 0 K of dissociative attachment, with the electron on what remains, in eV", "methods_and_checks": ["A threshold is the least energy that an electron has to bring for the parts at rest, with no barrier or resonance calculated, and a negative one means that the step gives out energy. Single points in PySCF, in a triple-zeta basis with diffuse functions (quadruple zeta for CCSD(T)), on ωB97X-D3(BJ) structures, with a shared spin–orbit shift and, unless the value is vertical, zero-point energy. A member may never have been made. Each ion has the lowest form that any start reached. Other isomers weren't searched for, and may lie lower. Thresholds of attachment aren't checked against measurements."], "members": [{"member": "e⁻ + ZnCl(iPr-amd) → Zn(iPr-amd)⁻ + Cl (X = Cl)", "ωB97M-V": 3.73, "PBE0-D3(BJ)": 3.72, "r²SCAN-D4": 3.73, "B2GP-PLYP-D3(BJ)": 3.7}, {"member": "e⁻ + Zn(OH)(iPr-amd) → Zn(iPr-amd)⁻ + OH (X = OH, hydroxo)", "ωB97M-V": 3.28, "PBE0-D3(BJ)": 3.2, "r²SCAN-D4": 3.22, "B2GP-PLYP-D3(BJ)": 3.31}], "agreement": {"margin": 0.05, "all methods": {"on_each_member's_sign": {"agree": 2, "disagree": 0}, "on_each_pair's_order": {"agree": 1, "disagree": 0}}, "PBE0-D3(BJ) against ωB97M-V": {"on_each_member's_sign": {"agree": 2, "disagree": 0}, "on_each_pair's_order": {"agree": 1, "disagree": 0}, "mean_difference": -0.045, "mean_absolute_difference_as_percent_of_the_mean_size": 1.3, "mean_absolute_difference_in_changes_between_members_as_percent_of_their_mean_size": 15.6}, "r²SCAN-D4 against ωB97M-V": {"on_each_member's_sign": {"agree": 2, "disagree": 0}, "on_each_pair's_order": {"agree": 1, "disagree": 0}, "mean_difference": -0.03, "mean_absolute_difference_as_percent_of_the_mean_size": 0.9, "mean_absolute_difference_in_changes_between_members_as_percent_of_their_mean_size": 13.3}, "B2GP-PLYP-D3(BJ) against ωB97M-V": {"on_each_member's_sign": {"agree": 2, "disagree": 0}, "on_each_pair's_order": {"agree": 1, "disagree": 0}, "mean_difference": 0.0, "mean_absolute_difference_as_percent_of_the_mean_size": 0.9, "mean_absolute_difference_in_changes_between_members_as_percent_of_their_mean_size": 13.3}}}]}